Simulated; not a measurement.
{"formula": "SrIrZn2Ga", "space_group": "P4/mmm", "property": "electric field gradients and quadrupole couplings", "method": {"name": "r²SCAN", "program": "dft", "known_error": "In our tests on 74 crystals, 83 quadrupole couplings of various elements lay typically 10% from the measured ones, and within 25% four times in five, though small ones can be far off."}, "notes": ["Spin–orbit coupling is left out, which can move the gradients at and beside Ir. In our tests it moved some heavy elements' by next to nothing, and Bi's in Bi₂Se₃ by over half."], "caution": "Some of these results are doubtful; see the notes after them.", "structure": {"cell": {"a": 4.843, "c": 4.729}, "sites": [["Sr", "1a", 0, 0, 0], ["Ir", "1d", 0.5, 0.5, 0.5], ["Zn", "2e", 0, 0.5, 0.5], ["Ga", "1c", 0.5, 0.5, 0]], "relaxed_in": "r²SCAN", "starting_structure": "a calculated one from the Alexandria database"}, "values": {"sites": null}, "ground_state": {"method": "r²SCAN", "program": "dft", "energy_above_hull_meV_per_atom": 19, "magnetic_order": "none"}, "notes_on_the_results": {"notes": ["The gradients are for atoms at rest. Vzz is the tensor's principal value of largest size, in 10²¹ V/m², and η its asymmetry. C_Q is the size of eQVzz/h, for ¹⁹¹Ir, which has spin 3/2 and Q = +816 mb (Stone, IAEA, INDC(NDS)-0833, 2021). None is given as a value, since a gradient at Ir didn't settle.", "The gradient at Ir didn't settle, since its Vzz of about −1.81 changes by 0.49 on a coarser mesh of k-points.", "Vzz at other sites: Sr −0.25, Zn −16.7, Ga −23.6.", "At another element's site that isn't called unsure, a coarser mesh of k-points may change the gradient by up to a quarter, or by 0.04 × 10²¹ V/m² where it is small."]}, "run_times": {"this_property": ["r²SCAN single point with electric field gradients, 2 runs (5 atoms, 800 eV cutoff): 50 s (1,694 k-points) and 1.8 min (3,528 k-points) on 4 vCPUs (AMD EPYC)."]}}